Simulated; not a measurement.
{"material": "amorphous Ga₄₆Sn₄₄Zn₁₀ oxide", "nominal_atomic_percent": {"Ga": 17.23, "O": 62.55, "Sn": 16.48, "Zn": 3.75}, "how_its_cells_were_made": "The learned potential PET-MAD-S 1.6 cooled 6 melts of about 103 atoms (starting temperature 3200 to 3900 K) at 71 to 85 K/ps, with its pressure corrected to DFT's, to 45% of their starting temperature, and then to 300 K in a few ps. VASP, in r²SCAN+rVV10 without spin, then relaxed each glass's atoms and volume at 0 K. Springs kept the hot anions from pairing. So fast a quench leaves more disorder than a real glass has, and the composition may really crystallise or unmix.", "cell": "Number 6 of 6. One cell's values scatter about the glass's.", "atoms_in_the_cell": {"Ga": 16, "O": 62, "Sn": 17, "Zn": 4}, "structure": {"method": "A learned potential's quench, last relaxed in r²SCAN+rVV10 by our DFT code.", "cubic_cell_side_angstrom": 10.597, "positions_angstrom": {"Ga": [[7.58, 5.77, 3.27], [6.35, 8.64, 2.59], [7.56, 3.39, 1.39], [6.35, 3.5, 4.32], [5.6, 1.01, 2.39], [0.8, 2.29, 6.11], [2.59, 9.57, 7.88], [3.1, 9.95, 2.35], [4.82, 6.53, 4.4], [7.51, 7.5, 6.31], [5.03, 9.39, 10.36], [0.9, 9.98, 0.41], [7.89, 8.82, 9.06], [3.83, 2.47, 6.09], [9.55, 3.0, 3.88], [0.94, 10.21, 4.97]], "O": [[5.07, 8.34, 3.89], [9.7, 8.92, 8.71], [8.52, 6.23, 4.87], [7.3, 3.92, 5.88], [6.12, 10.39, 5.93], [4.09, 10.13, 8.93], [10.24, 6.66, 2.31], [8.8, 6.66, 7.38], [10.11, 1.93, 2.44], [3.2, 3.18, 2.43], [4.59, 10.44, 1.21], [7.92, 7.26, 10.16], [2.26, 3.44, 5.84], [1.79, 0.47, 1.66], [1.92, 7.95, 8.65], [3.05, 6.28, 4.21], [7.4, 5.48, 1.33], [1.21, 9.07, 6.52], [6.6, 8.25, 7.84], [1.38, 2.88, 0.33], [7.07, 3.28, 10.18], [4.93, 4.8, 0.34], [6.14, 1.86, 8.35], [7.85, 7.62, 2.84], [9.76, 9.76, 0.91], [9.1, 4.01, 8.39], [2.55, 5.14, 9.52], [3.41, 0.65, 6.53], [10.18, 9.71, 3.68], [3.88, 8.64, 6.64], [8.2, 3.98, 3.16], [2.5, 9.34, 4.12], [10.36, 0.68, 6.33], [9.63, 1.45, 9.59], [2.22, 8.69, 0.92], [5.87, 6.7, 5.93], [5.61, 7.99, 1.06], [5.84, 5.26, 3.61], [5.21, 2.34, 5.04], [3.96, 2.53, 10.13], [1.43, 10.59, 9.24], [0.63, 7.02, 4.65], [4.2, 0.5, 3.49], [9.49, 4.18, 0.6], [0.22, 6.61, 10.01], [6.83, 10.02, 10.02], [5.96, 5.56, 8.66], [7.0, 10.31, 2.78], [6.12, 2.74, 2.51], [1.22, 2.82, 8.14], [3.28, 6.18, 6.9], [2.36, 5.82, 1.43], [8.11, 0.16, 7.84], [0.63, 4.02, 3.28], [8.46, 8.86, 5.49], [8.43, 1.36, 4.26], [4.09, 3.57, 7.6], [1.35, 1.38, 4.47], [10.04, 3.42, 5.59], [0.56, 5.6, 7.17], [4.37, 7.49, 9.65], [7.87, 1.48, 1.07]], "Sn": [[4.88, 7.07, 7.67], [9.28, 6.16, 0.6], [2.32, 7.01, 10.36], [8.95, 0.3, 2.35], [10.4, 3.28, 9.66], [6.08, 6.36, 10.58], [9.54, 7.83, 3.98], [2.29, 4.59, 7.55], [8.93, 4.77, 6.59], [3.12, 4.02, 0.65], [0.06, 7.32, 8.04], [1.39, 5.82, 3.21], [4.32, 9.95, 5.1], [8.12, 0.25, 5.87], [7.62, 1.33, 9.61], [5.4, 3.59, 9.11], [1.49, 2.25, 2.59]], "Zn": [[10.24, 0.15, 8.21], [2.28, 7.51, 5.67], [2.47, 1.59, 9.51], [5.34, 0.28, 7.65]]}}, "density": {"method": "The volume that VASP's r²SCAN+rVV10 gave after the learned potential's quench.", "known_error": "It was 4% from the measured density (root mean square) in 45 oxide glasses and dense films.", "g_per_cm3": 6.12}, "thermal_conductivity": {"method": "Calculated by the harmonic theory of Allen and Feldman, in r²SCAN+rVV10 without spin, by our plane-wave PAW DFT code. That relaxed the cell's atoms again at its volume, to 0.003 eV/Å, and found its force constants by perturbation theory, at 500 eV and Γ. They were interpolated to 4×4×4 wavevectors, with the long-ranged forces of the Born charges. A mode's diffusivity sums its couplings to the others by the heat flux, and we gave that sum's delta function a Gaussian's standard deviation of 1.1 meV, which is four spacings of the lower half of the modes. The modes have Bose–Einstein statistics, and the structure is frozen at every temperature. Anharmonicity, the long free paths of sound waves, any electrons' heat and a film's interfaces are left out.", "known_error": "It usually reads low, and it failed its check on films. For about 55 bulk oxide glasses at room temperature, it gave a median 0.8 of the measured value, and 0.65 to 1.1 for eight in ten. About a quarter of those were measured as diffusivities, which we multiplied by our own heat capacities. For 19 oxide and nitride films the median was 0.8 too, but that range was 0.5 to 1.6, and it predicted the changes between one laboratory's films no better than assuming none. In–Zn and In–Ga–Zn oxides read 0.45 to 0.75, and no oxide of Hf or Zr could be checked. Other temperatures are nearly unchecked, and the cold values can be much lower still, as Si₃N₄'s was at 100 K.", "at_300_k_w_per_m_k": 0.864, "along_x_y_and_z_at_300_k_w_per_m_k": [0.875, 0.864, 0.854], "by_temperature_w_per_m_k": {"100 K": 0.468, "150 K": 0.629, "200 K": 0.737, "250 K": 0.812, "300 K": 0.864, "400 K": 0.929, "500 K": 0.964, "600 K": 0.985}}, "dielectric_response": {"method": "Perturbation theory in r²SCAN+rVV10 by our DFT code, on a shifted 2×2×2 mesh, with the ions' part from the harmonic modes at Γ. One soft mode can dominate that part in a cell.", "known_error": "These weren't themselves checked against measurements. In 356 oxide cells both constants were a median 2% above those of a method in VASP, whose static constant erred by about 25% against measured oxides. That one was 1.6 to 1.8 times too high for five of nine films with much La or Zr, and only 0.4 to 0.6 of the four highest measured constants, those of Nb₂O₅, SrTa₂O₆, LaLuO₃ and a bismuth borate.", "electronic_dielectric_constant": 4.09, "static_dielectric_constant": 14.4, "mean_born_charges_e": {"Ga": 3.1, "O": -2.05, "Sn": 4.05, "Zn": 2.21}}, "run_times": ["r²SCAN+rVV10 relaxation, perturbation theory with a field and Allen–Feldman sums in our DFT code (99 atoms): 630 s on 16 vCPUs (AMD EPYC)."]}